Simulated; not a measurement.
{"formula": "Ni2ZnGe", "space_group": "Fm-3m", "property": "surface energy and work function", "of": {"face": "(1 0 0)", "termination": "half a plane of ZnGe, with 2 Ni at 1.43 Å beneath it as cut"}, "method": {"name": "r²SCAN on a slab", "program": "dft", "known_error": "In our r²SCAN tests, work functions were 0.2 eV too low on average and up to 0.7 (37 faces of 16 crystals), and five elements' mean surface energies within 21% of measurement; compounds' are untested."}, "notes": ["The slab has no spin, so any moment that Ni would take up at the face is left out.", "The surface stress is rough: in our test on one face of a metal, it went from 0.8 to 1.9 N/m with the mesh and the thickness.", "The cut leaves half of one plane on each side, and a face that ends in a whole plane can have very different values.", "The cut breaks 24.3 Ni–Ge (2.48 Å), 24.3 Ni–Zn (2.48 Å), 24.3 Zn–Ge (2.87 Å) and 12.2 Ni–Ni (2.87 Å) bonds per nm², for the two new faces together.", "The slab is bare and stoichiometric. A learned potential (PET-OMat) chose its cut and starting positions, from which r²SCAN relaxed it. A reconstruction may have been missed, and no other thickness was tried."], "structure": {"cell": {"a": 5.736}, "sites": [["Ni", "8c", 0.25, 0.25, 0.25], ["Zn", "4a", 0, 0, 0], ["Ge", "4b", 0.5, 0.5, 0.5]], "relaxed_in": "r²SCAN", "starting_structure": "a calculated one from the Materials Project", "slab": {"atoms": 40, "thickness_A": 14.3, "surface_cell": {"a": 5.74, "b": 5.74, "gamma": 90.0}}}, "values": {"surface_energy_J_per_m2": 1.66, "work_function_eV": 4.36, "tensile_surface_stress_averaged_over_directions_N_per_m": 2.2, "outer_atoms_move_out_from_slab_middle_A": {"Zn": -0.1, "Ge": -0.1}}, "ground_state": {"method": "r²SCAN", "program": "dft", "energy_above_hull_meV_per_atom": 49, "magnetic_order": "none"}, "notes_on_the_results": {"notes": ["Another cut of this face gives 1.78 J/m², as the mean of its two sides.", "Another cut of this face gives 1.76 J/m²."]}, "run_times": {"this_property": ["The learned potential PET-OMat, first guess at the structure, which DFT may not use (4 atoms): 9 s on 4 vCPUs (AMD EPYC).", "The learned potential PET-OMat, screening and relaxations of candidate slabs, 3 runs (at most 112 atoms): from 29 s (1 face) to 78 s (7 faces) on 16 vCPUs, summing to 2.4 min.", "r²SCAN relaxation in a fixed cell (28 atoms, 63 k-points, cell with vacuum, 4 steps): 88 s on 4 vCPUs (Intel Xeon Platinum 8488C).", "r²SCAN single point (28 atoms, 140 k-points, cell with vacuum): 72 s on 16 vCPUs (AMD EPYC).", "r²SCAN single point (4 atoms, 4,480 k-points): 41 s on 4 vCPUs (Intel Xeon 6975P-C).", "r²SCAN relaxation in a fixed cell, 6 runs (cell with vacuum): from 18 s (20 atoms, 81 k-points, 5 steps) to 88 s (40 atoms, 54 k-points, 4 steps) on 16 vCPUs (AMD EPYC), summing to 4.6 min.", "r²SCAN single point, 7 runs: from 21 s (20 atoms, 196 k-points, cell with vacuum) to 1.9 min (40 atoms, 112 k-points, cell with vacuum) on 16 vCPUs (AMD EPYC), summing to 6.3 min.", "r²SCAN single point, 3 runs: from 38 s (4 atoms, 3,920 k-points) to 63 s (8 atoms, 2,300 k-points) on 4 vCPUs (AMD EPYC), summing to 2.3 min.", "Together these used 4.2 vCPU-hours.", "These runs were for 7 cuts of its faces together."]}}